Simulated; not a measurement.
{"formula": "Rb2PuI6", "space_group": "P-1", "property": "refractive index and optical absorption", "method": {"name": "r²SCAN+rVV10 by independent particles, moved to HSE06's gap, without excitons, local fields, phonons or spin–orbit coupling", "program": "dft", "known_error": "We have no test on magnets, and in our tests on 54 other crystals with direct gaps over 1.2 eV, it missed the refractive index measured below the gap by 3% on average."}, "notes": ["Spin–orbit coupling, which is left out, splits a partly filled f shell, and may change the gap and this spectrum markedly.", "The onsets share the error of HSE06's gap. We have no test on such magnets, and in our tests on four magnetic dioxides of actinides HSE06 missed the measured gap by 0.3 eV on average.", "The remaining notes are on the crystal's structure and ground state.", "A partly filled 5f shell has several states in r²SCAN, and a calculation can end in one that is up to 0.1 eV per atom above the lowest, with another gap and another ranking of the magnetic orders. An order of the 5f electrons can distort a crystal far more here than it really does: in our tests it strained a cubic one by 3.5%.", "r²SCAN puts the filled 5f levels of plutonium too high and the empty ones too low, so the real gap may be much wider than r²SCAN's, as it was by 1.5 to 2 eV in our tests of three dioxides.", "r²SCAN+rVV10 can choose the wrong magnetic order, or give one to a crystal that really has none."], "caution": "Some of these results are doubtful; see the notes after them.", "values": {"refractive_index_at_long_wavelengths": 2.14, "electronic_permittivity": 4.57, "refractive_index_at_589_nm": 2.09, "refractive_index_at_589_nm_by_polarisation": {"at 10° from b": 1.72, "at 38° from c": 2.16, "at 4° from a": 2.39}, "birefringence_at_long_wavelengths": 0.132, "birefringence_at_589_nm": 0.666, "abbe_number": null, "onset_of_direct_absorption_at_1_per_μm_eV": 1.52, "onset_above_band_gap_eV": 0.04, "onset_of_direct_absorption_at_10_per_μm_eV": 1.93, "direct_absorption_at_589_nm_per_μm": 13, "efficiency_of_an_ideal_solar_cell_0.5_μm_thick_by_direct_absorption_percent": 30.5}, "structure": {"cell": {"a": 7.984, "b": 8.072, "c": 8.249, "alpha": 117.73, "beta": 118.81, "gamma": 90.2}, "sites": [["Rb", "2i", 0.2557, 0.7472, 0.5002], ["Pu", "1a", 0, 0, 0], ["I", "2i", 0.2007, 0.3164, 0.0064], ["I", "2i", 0.2336, 0.2498, 0.4919], ["I", "2i", 0.3176, 0.8047, 0.0104]], "relaxed_in": "r²SCAN+rVV10", "starting_structure": "a calculated one, made by putting other elements into a structure from the Materials Project or the Crystallography Open Database and relaxing it with the learned potential PET-OMat"}, "ground_state": {"method": "r²SCAN+rVV10", "program": "dft", "energy_above_hull_meV_per_atom": 13, "magnetic_order": "antiferromagnetic"}, "notes_on_the_results": {"notes": ["Every transition is moved up by 0.78 eV, which makes the least direct gap 1.52 eV, as in HSE06. The band gap in HSE06 is 1.48 eV, and without phonons nothing is absorbed between the two.", "The transition across r²SCAN+rVV10's least direct gap is forbidden or nearly so: its Kane energy 2|p|²/m is under 0.01 eV. No transition at that point up to 3.0 eV higher has a mean Kane energy of 1 eV.", "Some polarisation reaches 1 per μm at 1.52 eV, and at 1.65 eV all of them do, a spread of 0.14 eV. The first polarisation lies along b and the last at 27° from c, 88° apart.", "Up to 9 eV, the mean ε₂, smoothed by 0.1 eV, has 5 peaks, of which the lowest in energy and the most prominent are 2.6 at 2.0 eV, 2.9 at 5.0 eV, 2.7 at 5.8 eV and 6.3 at 8.3 eV.", "Light of 589 nm lies above the direct gap, so the index there is the real part of a complex one, which we haven't tested and which can change fast with the wavelength. The mean index doesn't rise from 656 nm to 486, where it is 2.51 and 1.90, so it has no Abbe number.", "Sunlight (AM1.5G) offers 29.6 mA/cm² above the band gap of 1.48 eV, of which a film 500 nm thick on a mirror, with no reflection at its front, absorbs 28.0. With only the radiative loss of a perfect absorber with that gap, a film's efficiency would be 30.5%. That is as uncertain as the absorption near the edge.", "The shift exceeds the gap that it corrects, so the strength of the absorption near the edge is uncertain. Where that absorption is strong, the index is uncertain too, even at long wavelengths. In a magnet one shift for all transitions is crude, and those within an ion's own shell, which colour many such crystals, are missing. With Pu, spin–orbit coupling could lower the edge by anything from almost nothing to about 1.2 eV, and no value from this spectrum is corrected for that. If p, d or f levels of Pu and I form a band edge, spin–orbit coupling mixes them, which can brighten a weak or forbidden transition, though not one that parity forbids, and can shrink the spread between polarisations. r²SCAN+rVV10 misplaces the f levels of Pu, so the transitions from or to them are unreliable.", "The remaining notes are on the crystal's structure and ground state.", "The crystal's relaxation began in space group R-3 with 9 atoms in the primitive cell, and didn't keep that symmetry.", "Another structure of this formula, one from Alexandria in space group P2_1/c, lies 6 meV per atom below the crystal.", "The ground state's moments on plutonium are the spins alone, without the orbital moments that spin–orbit coupling brings. The real moments on plutonium, and their order, may be quite different, or they may vanish.", "The ground state's band edges weren't searched for again with spin–orbit coupling, so its gap with that may be too wide."]}, "run_times": {"this_property": ["HSE06 single point with band energies (18 atoms, 12 k-points, bands at 7 k-points, spin-polarised): 47 min on 32 vCPUs (AMD EPYC).", "PBEsol+U single point, 2 runs (18 atoms, 4 k-points, spin-polarised): 21 s to 5.3 min each on 4 vCPUs (Intel Xeon 6975P-C).", "PBEsol+U search for the lowest filling of the orbitals (18 atoms, 4 k-points, spin-polarised, light settings): 6.8 min on 4 vCPUs (Intel Xeon 6975P-C).", "HSE06 single point with band energies, with its SCF unconverged, 2 runs (18 atoms, 12 k-points, bands at 7 k-points, spin-polarised): 4.0 to 7.4 min each on 32 vCPUs (AMD EPYC).", "r²SCAN+rVV10 single point with independent-particle optics, 2 runs (18 atoms, 64 k-points, spin-polarised): 4.7 min (1 k-point for the optics, 57 empty bands) and 60 min (154 empty bands, k·p interpolation between the k-points) on 16 vCPUs (AMD EPYC).", "Together these used 50 vCPU-hours."]}}